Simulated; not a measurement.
{"formula": "IrV2Se6", "space_group": "P-1", "property": "Bader charges", "method": {"name": "r²SCAN+rVV10, with Bader's analysis of the density", "program": "our DFT code", "known_error": "In our tests on over 100 crystals, our DFT code's and VASP's mean charges of an element differed by 0.01 e in the median, and by about 0.3 e at most, in perchlorates, where our DFT code's match a calculation with all the electrons."}, "notes": ["Sites are numbered by element in the order of the structure's list, and are given only where an element's atoms differ by 0.05 e or more.", "A Bader charge is not an oxidation state: in a salt it's usually smaller, and in an alloy it also counts how the atoms share the space.", "Our own script averages the atoms' charges, and gives any maximum of the density on a bond between two like atoms of a non-metal or metalloid to those atoms.", "Electrons between the atoms, as in an electride, count as an atom's unless the density has a maximum there.", "The values leave out spin–orbit coupling.", "The remaining notes are on the crystal's structure and ground state.", "Without a U, r²SCAN+rVV10 can turn an insulating sulfide or selenide with moments into a metal, as r²SCAN did GaV₄S₈ in our tests, though most such metals had no gap in HSE06 either.", "r²SCAN+rVV10 can give a metal moments that are too large, or that the real one lacks, and can choose the wrong order."], "values": {"mean_charges_e": {"Ir": 0.14, "V": 1.39, "Se": -0.49}, "charges_of_unlike_sites_e": {"Se1": -0.74, "Se2": -0.3, "Se3": -0.48, "Se4": -0.48, "Se5": -0.28, "Se6": -0.63}, "mean_basin_volumes_Å3": {"Ir": 16.5, "V": 9.6, "Se": 25.3}}, "structure": {"cell": {"a": 7.101, "b": 7.739, "c": 8.09, "alpha": 67.81, "beta": 80.63, "gamma": 65.7}, "sites": [["Ir", "2i", 0.2466, 0.0252, 0.4559], ["V", "2i", 0.0558, 0.6701, 0.8333], ["V", "2i", 0.3706, 0.3221, 0.1723], ["Se", "2i", 0.0492, 0.595, 0.1722], ["Se", "2i", 0.1161, 0.7518, 0.5108], ["Se", "2i", 0.2428, 0.9065, 0.7936], ["Se", "2i", 0.2786, 0.0711, 0.137], ["Se", "2i", 0.3979, 0.2435, 0.4937], ["Se", "2i", 0.447, 0.4296, 0.8548]], "relaxed_in": "r²SCAN+rVV10", "starting_structure": "a calculated one from the Alexandria database"}, "ground_state": {"method": "r²SCAN+rVV10", "program": "our DFT code", "energy_above_hull_meV_per_atom": 40, "magnetic_order": "ferromagnetic"}, "notes_on_the_results": {"notes": ["The remaining notes are on the crystal's structure and ground state.", "The crystal's relaxation began in space group C2/m with 9 atoms in the primitive cell, and didn't keep that symmetry."]}, "run_times": {"this_property": ["Our DFT code, r²SCAN+rVV10 single point with Bader charges (36 atoms, 140 k-points, spin-polarised): 29 min on 16 vCPUs (Intel Xeon)."]}}